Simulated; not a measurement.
{"formula": "YInSe2", "space_group": "R-3m", "property": "electronic permittivity and Born charges", "method": {"name": "HSE06 perturbation theory, with the ions held, on the structure from r²SCAN+rVV10", "program": "dft", "known_error": "In our tests of HSE06 on 19 crystals without moments, the electronic permittivity was typically 2% from the measured one, and at worst 35% too low."}, "notes": ["The indices and the reflectance, at normal incidence, hold well below the gap and above the vibrations, and the polarisability is by Clausius and Mossotti's relation. A single permittivity is a mean over directions, and the single index and the reflectance follow from the mean electronic permittivity. The principal indices are listed lowest first, and the birefringence is their spread.", "Tensors have x along a and y in the plane of a and b, and a Born tensor is that of the atom at its site's listed position, with a row for each direction of the field.", "The structure's stability wasn't tested in HSE06."], "caution": "Some of these results are doubtful; see the notes after them.", "values": {"electronic_permittivity": 8.15, "refractive_index": 2.85, "principal_refractive_indices": [2.778, 2.778, 3.0], "birefringence": 0.221, "reflectance_below_the_gap": 0.231, "electronic_polarisability_Å3_per_formula_unit": 18.8, "electronic_permittivity_tensor": [[7.72, 0, 0], [0, 7.72, 0], [0, 0, 9.0]], "born_charges_e": [{"site": "Y", "mean": 3.63, "tensor": [[3.99, 0, 0], [0, 3.99, 0], [0, 0, 2.91]]}, {"site": "In", "mean": 2.44, "tensor": [[1.93, 0, 0], [0, 1.93, 0], [0, 0, 3.47]]}, {"site": "Se", "mean": -3.04, "tensor": [[-2.96, 0, 0], [0, -2.96, 0], [0, 0, -3.19]]}]}, "structure": {"cell": {"a": 4.107, "c": 23.024}, "sites": [["Y", "3a", 0, 0, 0], ["In", "3b", 0, 0, 0.5], ["Se", "6c", 0, 0, 0.2633]], "relaxed_in": "r²SCAN+rVV10", "starting_structure": "a calculated one, made by putting other elements into a structure from the Materials Project or the Crystallography Open Database and relaxing it with the learned potential PET-OMat"}, "ground_state": {"method": "r²SCAN+rVV10", "program": "dft", "energy_above_hull_meV_per_atom": 33, "magnetic_order": "none"}, "notes_on_the_results": {"notes": ["Those differ slightly, which adds to the error of any difference between the runs, and can by itself fail a check.", "The field's first k-mesh was too coarse, so HSE06's response is from a finer one.", "Where the gap without exact exchange is narrow or closed, as it is here, HSE06's electronic permittivity can be far off.", "The remaining notes are on the crystal's structure and ground state.", "At its size, the gap in r²SCAN+rVV10 is typically 20 to 40% too narrow, by our tests, and can be under half the real one."]}, "run_times": {"this_property": ["HSE06 single point (4 atoms, 49 k-points): 6 s on 16 vCPUs (Intel Xeon).", "HSE06 DFPT permittivity and Born charges with their ground state (4 atoms, 49 k-points): 3.1 min on 16 vCPUs (AMD EPYC).", "r²SCAN DFPT permittivity and Born charges with their ground state (4 atoms, 49 k-points): 73 s on 4 vCPUs (Intel Xeon).", "r²SCAN DFPT permittivity and Born charges with their ground state (4 atoms, 196 k-points, further k-points of its own for the field's response): 52 s on 4 vCPUs (AMD EPYC).", "HSE06 DFPT permittivity and Born charges with their ground state (4 atoms, 196 k-points, further k-points of its own for the field's response): 47 s on 32 vCPUs (Intel Xeon).", "Together these used 85 vCPU-minutes."]}}